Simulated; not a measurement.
{"formula": "WSeS", "space_group": "P-3m1", "property": "point defect", "of": {"defect": "S on W's site"}, "method": {"name": "r²SCAN+rVV10 supercell at one k-point, searched from several starting structures in PBEsol, corrected for its size, and set against HSE06's band edges", "program": "VASP 6.6.1, with our DFT code for the band edges and the permittivity, and pydefect 0.10.1 for the correction", "known_error": "This sort of defect wasn't checked systematically, but donors' levels deeper than 0.1 eV were 0.4 eV from measured ones on average, and anion vacancies' 0.6 eV; formation energies were 0.5 eV off for Schottky and Frenkel pairs, nearly all in halides, and a like calculation of neutral oxygen vacancies was 0.8 eV off."}, "notes": ["Charges from +2 to −2 were calculated, in a supercell of 54 atoms whose images lie 9.7 Å apart. There, at one mean-value k-point, away from Γ, VASP relaxed 17 defect structures with PBEsol, and then, with r²SCAN+rVV10, the best at each charge that the defect held. A relaxation stops, often at its first step in the second functional, once it is predicted to gain under 4 meV more in the first or 8 meV in the second, and that gain is counted. One that runs out of steps may have up to 50 meV left. The size correction (after Kumagai and Oba) uses a static permittivity of 5.9 to 14.1 by axis."], "caution": "Some of these results are doubtful; see the notes after them.", "structure": {"cell": {"a": 3.234, "c": 12.83}, "sites": [["W", "2d", "1/3", "2/3", 0.2402], ["Se", "2d", "1/3", "2/3", 0.6274], ["S", "2d", "1/3", "2/3", 0.879]], "relaxed_in": "r²SCAN+rVV10", "starting_structure": "a calculated one from the Materials Project"}, "values": {"host_band_gap_eV": 1.39, "stable_charges": [0, -1, -2], "transition_levels": [{"charges": "0/-1", "above_valence_band_eV": 0.76, "below_conduction_band_eV": 0.63}, {"charges": "-1/-2", "above_valence_band_eV": 1.34, "below_conduction_band_eV": 0.05}], "formation_energy_with_fermi_level_at_valence_band_top_eV": {"+2": 4.6, "+1": 4.25, "0": 4.0, "-1": 4.76, "-2": 6.11}, "formation_energy_with_fermi_level_in_mid_gap_eV": 4.0, "growth_for_these_energies": {"favours_the_defect": "most", "chemical_potentials_from_elements_at_0_K_eV": {"S": -0.45, "W": -1.84}, "in_equilibrium_with": ["the phases into which the crystal would decompose, in its place", "elemental Se", "solid WS₂ from the Materials Project"]}, "opposite_growth": {"chemical_potentials_from_elements_at_0_K_eV": {"S": -1.38, "W": 0.0}, "in_equilibrium_with": ["the phases into which the crystal would decompose, in its place", "elemental W", "solid WSe₂ from the Materials Project"], "adds_to_formation_energy_eV": 2.76}, "unpaired_electrons": {"0": 0, "-1": 1, "-2": 0}, "capture_of_a_carrier": {"charge_before": -1, "captures": "hole", "zero_phonon_line_eV": 0.76, "relaxation_energy_eV": 0.04, "mean_phonon_energy_meV": null, "huang_rhys_factor": null, "classical_barrier_to_nonradiative_capture_eV": null, "emission_peak_if_radiative_eV": 0.72, "emission_width_at_300_K_eV": 0.1}}, "ground_state": {"method": "r²SCAN+rVV10", "program": "our DFT code", "energy_above_hull_meV_per_atom": 11, "magnetic_order": "none"}, "notes_on_the_results": {"notes": ["Aligned by the mean electrostatic potential, HSE06's valence-band top lies 0.21 eV below r²SCAN+rVV10's, and its conduction-band bottom 0.19 eV above r²SCAN+rVV10's, whose gap is 0.99 eV with the supercell's settings. These values leave out spin–orbit coupling, which narrows the ground state's gap by 0.05 eV. Unless it is said below, a deep level stays put while those edges move, so its depth changes by that edge's shift.", "No positive state was found to be stable in the gap (though the crossing (+1/0) lies only 0.25 eV inside the valence band).", "At a charge of 0, it has 2 S at 2.30 Å, 2 Se at 2.43 Å and 2 W at 2.61 Å, where W had 3 S at 2.41 Å and 3 Se at 2.52 Å (of which 1 Se is now 3.41 Å away and 1 S is now 2.93 Å away), and lies 0.8 Å off the site. At a charge of −1, with one unpaired electron and 62% of the atoms' spin on two W, it has 2 S at 2.30 Å, 2 Se at 2.45 Å and 2 W at 2.61 Å, where W had 3 S at 2.41 Å and 3 Se at 2.52 Å (of which 1 Se is now 3.32 Å away and 1 S is now 3.02 Å away), and lies 0.8 Å off the site. At a charge of −2, it has 2 S at 2.28 Å, 2 Se at 2.49 Å and 2 W at 2.62 Å, where W had 3 S at 2.41 Å and 3 Se at 2.52 Å (of which 1 Se is now 3.29 Å away and 1 S is now 3.06 Å away), and lies 0.8 Å off the site.", "These energies put the crystal 11 meV per atom above its competing phases of other formulas, which is within the functional's error, so it is taken as level with them, which narrows the chemical potentials' range or fixes them.", "At a charge of −1 the defect can capture a hole from the valence-band top, which frees 0.76 eV. The atoms then move, by 1.6 amu^½ Å in mass-weighted distance, and give 0.04 eV to phonons, so the emission peaks at 0.72 eV. They relax too little within the cell for the phonons' energy to be told from noise, but by a classical estimate the band is 0.10 eV wide at half its height at 300 K. As it came, that energy is 32 meV, for a Huang–Rhys factor of 1.2, which is only for information. The two states' parabolas cross 3.5 eV up, which is the classical barrier to capture without light. Any error in HSE06's gap passes into these energies. With so little relaxation the barrier can't be told from noise either. In our tests in GaN, this method's emission peaks were 0.15 to 0.9 eV too low.", "That near the conduction-band bottom, and at so high a charge, (−1/−2) may not lie in the gap at all, given the error of the correction for the cell's size.", "At a charge of +2 and +1, where it isn't stable, the last carriers may be the band's own, which only so small a cell holds near the defect. The level (−1/−2) lies inside r²SCAN's own conduction band, and would leave the gap if it moved with that edge to HSE06's. Only the nearest neighbours are listed, so longer bonds may be left out.", "The remaining notes are on the crystal's structure and ground state.", "Only estimates put some other structures of this formula higher, so one may still be lower. They rest on stored DFT results in VASP's r²SCAN+rVV10, shifted by a fit to the scale of our DFT code's r²SCAN+rVV10. Only the shift depends on structures that a learned potential relaxed.", "At its size, the gap in r²SCAN+rVV10 is typically 20 to 40% too narrow, by our tests, and can be under half the real one."]}, "run_times": {"this_property": ["Our DFT code, r²SCAN single point, 2 runs (6 atoms): 6 s (98 k-points) and 8 s (432 k-points) on 4 vCPUs (AMD EPYC).", "Our DFT code, r²SCAN single point with band energies, 4 runs (6 atoms): from 5 s (225 k-points, bands at 4 k-points) to 11 s (98 k-points, bands at 96 k-points) on 4 vCPUs (AMD EPYC), summing to 30 s.", "Our DFT code, HSE06 single point with band energies (6 atoms, 225 k-points, bands at 4 k-points): 71 s on 16 vCPUs (Intel Xeon).", "Our DFT code, r²SCAN DFPT Γ-point phonons, permittivity and Born charges with their ground state (6 atoms, 225 k-points, further k-points of its own for the field's response): 32 s on 4 vCPUs (AMD EPYC 9R45).", "pydefect, finite-size charge corrections, 16 runs: 2 to 4 s each on 4 vCPUs, summing to 38 s.", "Its runs, timed or not, include those on the perfect crystal, and any on an element, but not those behind its hull of competing phases."]}}